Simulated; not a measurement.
{"formula": "NaCdGaF6", "space_group": "P-31c", "property": "band gap", "method": {"name": "HSE06, without phonons or spin–orbit coupling, but for the values that name the coupling", "program": "dft"}, "structure": {"cell": {"a": 5.397, "c": 9.189}, "sites": [["Na", "2c", "1/3", "2/3", 0.25], ["Cd", "2b", 0, 0, 0], ["Ga", "2d", "2/3", "1/3", 0.25], ["F", "12i", 0.0481, 0.3712, 0.6336]], "relaxed_in": "r²SCAN", "starting_structure": "a calculated one from the Alexandria database"}, "values": {"band_gap_eV": 6.66, "gap_type": "direct", "valence_top_at": "Γ", "conduction_bottom_at": "Γ", "least_direct_gap_eV": 6.66, "band_gap_with_spin_orbit_eV": 6.64}, "ground_state": {"method": "r²SCAN", "program": "dft", "energy_above_hull_meV_per_atom": 12, "band_gap_eV": 5.26, "magnetic_order": "none"}, "notes_on_the_results": {"notes": ["The gap with spin–orbit coupling is HSE06's, less the 0.02 eV that the coupling takes from the gap in r²SCAN on this structure."], "on_the_method": {"known_error": "In our tests on 19 halides to which it gave over 6 eV, HSE06 was 2 eV narrower than the measured gap on average."}}, "run_times": {"this_property": ["HSE06 single point with band energies (18 atoms, 32 k-points, bands at 2 k-points): 18 s on 16 vCPUs (AMD EPYC).", "r²SCAN+SOC single point with band energies (18 atoms, 48 k-points, with a search for the band edges over many further k-points): 23 s on 16 vCPUs (AMD EPYC).", "Together these used 11 vCPU-minutes.", "Of these, the runs added for a study of the band edges with spin–orbit coupling (methods run: r²SCAN+SOC) used 6.1 vCPU-minutes.", "A calculation may also rest on runs that weren't added for it."]}}